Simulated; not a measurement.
{"formula": "C4H6K2MoO11", "space_group": "P2_1", "property": "relaxed structure and formation energy", "method": {"name": "r²SCAN+U+rVV10 (U = 2.7 eV on Mo)", "program": "dft", "known_error": "On molecular and organic crystals with hydrogen in our tests, none with a Hubbard U, it put 14 formation energies 0.1 eV per atom below their measured enthalpies, and made volumes 5% too small, on average. Its competing phases and elements may have used any of our builds. Put on one zero, their energies agreed within 0.13 meV per atom in nine of ten, but about one magnetic run in fifty ended in another state."}, "notes": ["The hull is built from a list of measured and predicted phases of these elements, in the same method. Most of those were relaxed by a learned potential and then loosely by DFT, which in a few left the potential's cell as it was.", "The energies of the metals with a U, and of O₂, F₂ and Cl₂, each have a shift that is fitted to measured formation enthalpies.", "The formation energy leaves out zero-point energy, which matters with so much hydrogen.", "An organic compound can lie far above the hull and still keep, since its bonds change only over high barriers.", "The groups are judged by their atoms' distances, and leave out bonds to metals.", "A label such as K1 counts that element's sites, in the structure's order.", "The formation energy is relative to bcc K, Mo's fitted energy, H₂ molecules, graphite and O₂'s fitted energy.", "Our list of phases has no other structure of this formula, so none was compared.", "In our tests on oxides, the gap in r²SCAN with a U missed measured ones by 0.5 eV on average, and was about as often too wide as too narrow."], "structure": {"cell": {"a": 7.12, "b": 10.497, "c": 7.443, "beta": 95.03}, "sites": [["K", "2a", 0.0887, 0, 0.287], ["K", "2a", 0.3612, 0.2781, 0.0071], ["Mo", "2a", 0.0948, 0.9079, 0.7708], ["H", "2a", 0.1021, 0.1896, 0.6681], ["H", "2a", 0.1792, 0.2896, 0.5495], ["H", "2a", 0.2096, 0.7038, 0.3338], ["H", "2a", 0.3098, 0.5969, 0.8299], ["H", "2a", 0.3814, 0.4399, 0.4044], ["H", "2a", 0.5105, 0.5735, 0.3409], ["C", "2a", 0.2087, 0.6004, 0.3117], ["C", "2a", 0.2193, 0.576, 0.1108], ["C", "2a", 0.3891, 0.544, 0.4106], ["C", "2a", 0.424, 0.5826, 0.6051], ["O", "2a", 0.005, 0.247, 0.1524], ["O", "2a", 0.0401, 0.55, 0.3667], ["O", "2a", 0.1099, 0.4909, 0.0404], ["O", "2a", 0.1352, 0.3074, 0.2883], ["O", "2a", 0.1614, 0.2738, 0.6754], ["O", "2a", 0.2271, 0.8678, 0.6002], ["O", "2a", 0.2532, 0.0345, 0.9031], ["O", "2a", 0.2742, 0.9082, 0.9838], ["O", "2a", 0.2776, 0.5682, 0.6988], ["O", "2a", 0.3364, 0.636, 0.0284], ["O", "2a", 0.4234, 0.1217, 0.3288]], "relaxed_in": "r²SCAN+U+rVV10 (U = 2.7 eV on Mo)", "before_relaxation": {"source": "a measured one from the Crystallography Open Database", "space_group": "P2_1", "cell": {"a": 7.239, "b": 10.755, "c": 7.513, "beta": 94.41}, "sites": [["K", "2a", 0.0805, 0, 0.2848], ["K", "2a", 0.3661, 0.2681, 0.0046], ["Mo", "2a", 0.0856, 0.9013, 0.7724], ["H", "2a", 0.091, 0.2031, 0.651], ["H", "2a", 0.191, 0.3001, 0.583], ["H", "2a", 0.2138, 0.6781, 0.3333], ["H", "2a", 0.3, 0.5801, 0.806], ["H", "2a", 0.3808, 0.4417, 0.4066], ["H", "2a", 0.4968, 0.5547, 0.3456], ["C", "2a", 0.2136, 0.5881, 0.3122], ["C", "2a", 0.2264, 0.5649, 0.1115], ["C", "2a", 0.3908, 0.5316, 0.41], ["C", "2a", 0.4258, 0.5722, 0.6013], ["O", "2a", 0.0023, 0.242, 0.1464], ["O", "2a", 0.0477, 0.5384, 0.3666], ["O", "2a", 0.1187, 0.4812, 0.0422], ["O", "2a", 0.1354, 0.2972, 0.2841], ["O", "2a", 0.1647, 0.2636, 0.6781], ["O", "2a", 0.2165, 0.8636, 0.6031], ["O", "2a", 0.2416, 0.0276, 0.8997], ["O", "2a", 0.2626, 0.9002, 0.9802], ["O", "2a", 0.2864, 0.5601, 0.6961], ["O", "2a", 0.3419, 0.6228, 0.0298], ["O", "2a", 0.4277, 0.1112, 0.338]]}}, "values": {"formation_energy_eV_per_atom": -1.123, "energy_above_hull_meV_per_atom": 340, "band_gap_eV": 3.29, "gap_is_direct": true, "least_direct_gap_eV": 3.29, "density_g_per_cm3": 2.42, "volume_Å3_per_atom": 11.54, "magnetic_order": "none", "covalent_groups_of_non_metals_per_formula_unit": {"H2O": 1, "C4H4O5": 1, "O2": 2}, "dimensions_of_bonding": 3, "is_polar": true, "nearest_neighbours_Å": {"H–O": 0.97, "H–C": 1.09, "C–O": 1.22, "O–O": 1.46, "Mo–O": 1.7, "K–O": 2.65}, "neighbours": {"K1 and K2": "8 O at 2.65 to 3.00 Å [more O from 3.20 Å]", "Mo": "7 O (1 at 1.70, 5 at 1.94 to 2.01 and 1 at 2.28 Å)", "H1 and H2": "1 O at 0.97 to 0.98 Å, facing 1 O at 1.79 to 1.95 Å (O–H···O 163 to 170°)", "H3, H5 and H6": "1 C at 1.09 to 1.10 Å", "H4": "1 O at 1.03 Å, facing 1 O at 1.53 Å (O–H···O 174°)", "C1": "1 H at 1.10 Å, 1 O at 1.41 Å and 2 C at 1.53 and 1.54 Å", "C2 and C4": "2 O at 1.22 to 1.31 Å (123 to 124° apart) and 1 C at 1.50 to 1.53 Å", "C3": "2 H at 1.09 and 1.10 Å (108° apart) and 2 C at 1.50 and 1.54 Å (C–C–C 115°)", "O1 and O8": "1 O at 1.46 Å, 1 Mo at 1.94 to 1.95 Å (O–O–Mo 68 to 69°) and 2 K at 2.82 to 2.93 Å", "O2": "1 C at 1.41 Å, 1 Mo at 2.01 Å (C–O–Mo 121°) and 1 K at 2.86 Å", "O3": "1 C at 1.27 Å, 1 Mo at 2.28 Å (C–O–Mo 115°) and 2 K at 2.71 and 2.89 Å", "O4 and O7": "1 O at 1.46 Å, 1 Mo at 1.95 to 1.97 Å (O–O–Mo 67 to 68°) and 1 K at 2.76 to 2.77 Å", "O5": "2 H at 0.97 and 0.98 Å (101° apart) and 2 K at 2.74 and 3.00 Å (K–O–K 100°)", "O6": "1 Mo at 1.70 Å and 1 K at 2.82 Å", "O9": "1 H at 1.03 Å, 1 C at 1.31 Å and 1 K at 2.72 Å", "O10": "1 C at 1.25 Å and 1 K at 2.65 Å", "O11": "1 C at 1.22 Å and 2 K at 2.70 and 2.90 Å"}, "shortest_distances_of_other_pairs_Å": {"K–Mo": 3.72}, "lowest_mixture_of_other_formulas": [{"formula": "KHCO3", "space_group": "P-1", "share_of_atoms": 0.5, "formation_energy_eV_per_atom": -1.69, "structure_is_from": "the Materials Project"}, {"formula": "H2O", "space_group": "R-3", "share_of_atoms": 0.25, "formation_energy_eV_per_atom": -1.085, "structure_is_from": "the Materials Project"}, {"formula": "MoO2", "space_group": "P4_2/mnm", "share_of_atoms": 0.125, "formation_energy_eV_per_atom": -2.067, "structure_is_from": "the Materials Project"}, {"formula": "CO2", "space_group": "Pa-3", "share_of_atoms": 0.062, "formation_energy_eV_per_atom": -1.419, "structure_is_from": "the Materials Project"}, {"formula": "C", "share_of_atoms": 0.062}], "energy_above_that_mixture_meV_per_atom": 340}, "measured": ["Measured at an unlisted temperature: a = 7.239 Å, b = 10.755 Å, c = 7.513 Å and β = 94.41° (Zhou et al., Dalton Transactions, 2004; COD 7013839). The relaxed volume is 5.0% smaller. In the measured cell, the relaxed fractional coordinates put every atom but H within 0.12 Å of its measured place, and every H within 0.34 Å. A measured place of H is often rough, above all where it was found with X-rays, which hardly see H and put it too near the atom that it is bonded to. One C atom's 2 nearest O in the measured crystal lie at a mean of 1.24 Å, and in the relaxed one the same atoms lie at a mean of 1.27 Å. Either the calculation or the measurement may be at fault, since published coordinates are often much less sure than the cell.", "Measured: volume 12.15 Å³/atom (296 K, diffraction)."], "notes_on_the_results": {"notes": ["DFT reaches this structure both by itself and after a learned potential has taken the relaxation's first steps. No distortion of lower symmetry was looked for, except any that an order of spins or orbitals brings, so the crystal may be unstable against one.", "The relaxed crystal is itself among the listed phases, and the Materials Project or the COD lists a sample in its space group.", "No moments survive from a start with parallel spins.", "Occupations of the d shells' natural orbitals, out of 1 for each spin, with U = 2.7 eV on Mo: Mo, 0.41 × 2, 0.40, 0.38, 0.36 in both spins.", "The band gap is direct, at the zone-boundary point k = (0.5, 0, 0). The valence bands are as high at the zone-boundary point k = (0.5, 0, −0.5), to within 0.01 eV. Here k is in the reciprocal axes of the conventional cell."]}, "run_times": {"relaxation_and_ground_state": ["The learned potential PET-MAD, first guess at the structure, which DFT may not use (48 atoms): 23 s on 4 vCPUs (AMD EPYC).", "r²SCAN+U+rVV10 single point, 3 runs (48 atoms): from 16 s (24 k-points, spin-polarised) to 27 s (72 k-points) on 16 vCPUs (AMD EPYC), summing to 68 s.", "r²SCAN+U+rVV10 relaxation, 2 runs (48 atoms): 33 s (24 k-points, 11 steps) and 38 s (12 k-points, 14 steps) on 16 vCPUs (AMD EPYC).", "r²SCAN+U+rVV10 single point with band energies, 2 runs (48 atoms, 72 k-points): 52 s (bands at 39 k-points) and 62 s (bands at 58 k-points) on 16 vCPUs (AMD EPYC).", "Together these used 69 vCPU-minutes."]}}